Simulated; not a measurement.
{"formula": "CaB3O3(OH)5·4H2O", "space_group": "P2_1/c", "property": "relaxed structure and ground state", "method": {"name": "B3LYP", "program": "dft", "in_general": "The crystal is relaxed with density functional theory in a plane-wave PAW code, using B3LYP, a hybrid functional that was fitted to molecules, with a fifth of exact exchange, with spin. DFT starts from a learned potential's guess (PET-MAD or PET-OMat) where that lies near the starting structure, and from the starting structure too where the guess goes far. A few collinear magnetic orders are tried wherever a moment survives, and the relaxation keeps the starting symmetry unless such an order lowers it. All this is at 0 K, for perfectly ordered crystals, without zero-point energy, spin–orbit coupling, a Hubbard U or long-range dispersion forces. Here r²SCAN relaxes each crystal first and searches its magnetic orders. B3LYP then relaxes it again on a coarser k-mesh, and its energy is corrected to the usual mesh by the change that r²SCAN shows between the two. In HSE06, where we tested it, that leaves an error of about 2 meV per atom in an insulator, and up to 20 in a metal. Where both functionals give a crystal no moments and a gap of over 0.15 eV, and r²SCAN shows that the coarser mesh displaces its structure, that is corrected in the same way."}, "values": {"volume_Å3_per_atom": 8.88, "density_g_per_cm3": 1.79, "formation_energy_eV_per_atom": -1.629, "band_gap_eV": 6.92, "least_direct_gap_eV": 6.92, "magnetic_order": "none"}, "structure": {"cell": {"a": 8.502, "b": 12.339, "c": 10.734, "beta": 113.81}, "sites": [["Ca", "4e", 0.1577, 0.1307, 0.0369], ["H", "4e", 0.01, 0.7016, 0.7744], ["H", "4e", 0.1795, 0.7428, 0.0113], ["H", "4e", 0.2145, -0.0324, 0.446], ["H", "4e", 0.1808, 0.1228, 0.5979], ["H", "4e", 0.2996, 0.0863, 0.3245], ["H", "4e", 0.3252, 0.5977, 0.6328], ["H", "4e", 0.3309, 0.6108, 0.8271], ["H", "4e", 0.3601, 0.1655, 0.6095], ["H", "4e", 0.3935, 0.1028, 0.8988], ["H", "4e", 0.3483, 0.7327, 0.8037], ["H", "4e", 0.3539, 0.2085, 0.3378], ["H", "4e", 0.4197, 0.617, 0.1669], ["H", "4e", 0.4842, 0.6482, 0.4657], ["B", "4e", 0.0133, 0.5353, 0.7559], ["B", "4e", 0.1715, 0.6035, 0.4258], ["B", "4e", 0.2198, 0.5694, 0.2134], ["O", "4e", -0.0196, 0.6473, 0.7039], ["O", "4e", 0.0236, 0.5328, 0.3633], ["O", "4e", 0.0983, 0.0088, 0.6722], ["O", "4e", 0.0998, 0.707, 0.4487], ["O", "4e", 0.1955, 0.5211, 0.8517], ["O", "4e", 0.2374, 0.1814, 0.5713], ["O", "4e", 0.2654, 0.6227, 0.3349], ["O", "4e", 0.2998, 0.5934, 0.1268], ["O", "4e", 0.2907, 0.5521, 0.5524], ["O", "4e", 0.3519, 0.1428, 0.2873], ["O", "4e", 0.4012, 0.1593, 0.9627], ["O", "4e", 0.4012, 0.6633, 0.8021]], "relaxed_in": "B3LYP", "starting_structure": "one from the Crystallography Open Database (Clark, Acta Crystallographica, 1959, doi:10.1107/S0365110X59000457), to which we added H by geometry", "before_relaxation": {"space_group": "P2_1/c", "cell": {"a": 8.405, "b": 12.06, "c": 10.63, "beta": 114}, "sites": [["Ca", "4e", 0.16, 0.129, 0.022], ["H", "4e", 0.0565, 0.7186, 0.7778], ["H", "4e", 0.154, 0.7328, 0.0218], ["H", "4e", 0.2016, 0.0012, 0.4505], ["H", "4e", 0.2063, 0.1214, 0.6147], ["H", "4e", 0.2621, 0.113, 0.2819], ["H", "4e", 0.3215, 0.5918, 0.6401], ["H", "4e", 0.3351, 0.6268, 0.8426], ["H", "4e", 0.3404, 0.1774, 0.5594], ["H", "4e", 0.3449, 0.0835, 0.882], ["H", "4e", 0.3817, 0.7485, 0.8033], ["H", "4e", 0.3879, 0.2204, 0.3163], ["H", "4e", 0.4121, 0.5927, 0.134], ["H", "4e", 0.4874, 0.6446, 0.5036], ["B", "4e", 0.024, 0.533, 0.768], ["B", "4e", 0.165, 0.608, 0.427], ["B", "4e", 0.211, 0.578, 0.206], ["O", "4e", 0.01, 0.652, 0.72], ["O", "4e", 0.018, 0.532, 0.361], ["O", "4e", 0.081, 0.01, 0.664], ["O", "4e", 0.088, 0.708, 0.457], ["O", "4e", 0.213, 0.514, 0.863], ["O", "4e", 0.216, 0.166, 0.54], ["O", "4e", 0.248, 0.631, 0.326], ["O", "4e", 0.29, 0.601, 0.123], ["O", "4e", 0.296, 0.56, 0.548], ["O", "4e", 0.356, 0.15, 0.264], ["O", "4e", 0.385, 0.149, 0.943], ["O", "4e", 0.414, 0.669, 0.812]]}}, "notes_on_the_results": {"notes": ["Relaxed CaB₃O₃(OH)₅·4H₂O: space group P2_1/c, 116 atoms in the primitive cell, 8.88 Å³ per atom, 1.79 g/cm³", "Neighbours: Ca has 8 O at 2.38 to 2.67 Å. H1, H2 and H11 have 1 O at 0.96 to 0.97 Å, and face 1 O at 2.05 to 2.23 Å (O–H···O 163 to 170°). H3, H4, H6, H8, H10, H12 and H13 have 1 O at 0.97 to 0.98 Å, and face 1 O at 1.83 to 2.00 Å (O–H···O 161 to 178°). H5 and H7 have 1 O at 0.99 Å, and face 1 O at 1.68 to 1.69 Å (O–H···O 167 to 174°). H9 has 1 O at 0.96 Å, and faces 1 O at 2.94 Å (O–H···O 132°, beyond van der Waals contact). B1 and B2 have 4 O at 1.45 to 1.51 Å. B3 has 3 O (1 at 1.35, 1 at 1.37 and 1 at 1.39 Å). O1, O4 and O9 have 1 H at 0.96 to 0.97 Å, 1 B at 1.47 to 1.48 Å and 1 Ca at 2.38 to 2.50 Å. O2 has 2 B at 1.45 and 1.46 Å (126° apart) and 2 Ca at 2.51 and 2.67 Å. O3 and O7 have 2 B at 1.35 to 1.51 Å (121 to 124° apart). O5 and O8 have 1 H at 0.97 to 0.98 Å and 1 B at 1.39 to 1.48 Å. O6, O10 and O11 have 2 H at 0.96 to 0.99 Å (103 to 107° apart) and 1 Ca at 2.40 to 2.53 Å. O12 has 2 H at 0.97 and 0.99 Å (104° apart).", "The strongest bonds, judged by their lengths, form separate Ca₂H₂₂B₆O₂₂ and H₂O groups, and the shortest contact between those is H–O at 1.69 Å. Between atoms other than H it is O–O at 2.68 Å.", "DFT ends in this structure from the starting structure.", "Formation energy: −1.629 eV per atom, from fcc Ca (space group Fm-3m), H₂ molecules, α-rhombohedral B (space group R-3m) and O₂ molecules.", "Magnetism: no moments.", "r²SCAN had relaxed the crystal to 8.32 Å³ per atom.", "Band gap (B3LYP): 6.92 eV, direct, at Γ. The valence bands are as high at the zone-boundary point k = (0.5, 0, 0), to within 0.01 eV. On this structure r²SCAN's gap is 5.43 eV, and direct. Here k is in the reciprocal axes of the conventional cell."]}, "run_times": {"this_calculation": ["The learned potential PET-MAD, first guess at the structure, which DFT may not use (116 atoms): 77 s on 4 vCPUs (AMD EPYC).", "r²SCAN single point, 6 runs (116 atoms): from 10 s (4 k-points) to 43 s (48 k-points) on 16 vCPUs, summing to 2.5 min.", "r²SCAN relaxation, 5 runs (116 atoms): from 26 s to 51 s (both of those: 48 k-points, 2 steps) on 16 vCPUs, summing to 3.2 min.", "B3LYP relaxation, 2 runs (116 atoms, 4 k-points): 1.9 min (9 steps) and 3.1 min (11 steps) on 32 vCPUs (Intel Xeon).", "r²SCAN single point with band energies, 2 runs (116 atoms, 12 k-points): 1.8 min (bands at 30 k-points) and 3.8 min (bands at 56 k-points) on 16 vCPUs (Intel Xeon).", "B3LYP single point with band energies (116 atoms, 6 k-points, bands at 2 k-points): 92 s on 32 vCPUs (Intel Xeon).", "Together these used 6.6 vCPU-hours."]}}